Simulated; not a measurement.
{"formula": "ZrNiSi", "space_group": "Pnma", "property": "Seebeck coefficient against doping and temperature", "of": {"carriers": "electrons"}, "method": {"name": "Boltzmann equation at a constant relaxation time, on r²SCAN's bands with spin–orbit coupling", "program": "The DFT code and BoltzTraP2 26.3.1", "known_error": "In our tests on six undoped semimetals at 300 K, it had the wrong sign in four, and missed the measured coefficients by 9 to 177 μV/K. In later tests with the DFT code on ScAs and WSi₂, whose bands overlap by over 1 eV, it had the right signs, and missed their small coefficients by up to 7 μV/K. Our only test on a doped crystal whose bands overlap by over 0.1 eV in r²SCAN was Cu₃SbSe₄, which is really a semiconductor, and there it missed measured coefficients by up to 340 μV/K."}, "notes": ["BoltzTraP2 interpolated the bands from 800 k-points that symmetry leaves distinct, and misses further points near the edges by about 3 meV.", "Each mass is that of one parabolic band with as many electrons and the same conductivity or Seebeck coefficient. Those are of the electrons alone, and count the undoped crystal's own among them.", "The values without an axis are for grains of all orientations side by side.", "While one sign of carrier conducts, the coefficient depends on how the relaxation time changes with energy, and not on its length. The second set of values has scattering in proportion to the density of states, which in doped crystals missed measurements by more, nearly always falling short, and sometimes had the wrong sign. Among undoped semimetals it had the measured sign in CoSi, NbP, NbAs, TaAs and ScAs, but on r²SCAN's bands not in Fe₂VAl.", "Doping only moves the Fermi level in the static crystal's bands, which is crude at 10²¹ per cm³. Phonon drag and polarons are left out, and whether the crystal can be so doped or so heated isn't calculated."], "caution": "Some of these results are doubtful; see the notes after them.", "values": {"net_doping_per_cm3": [1e+18, 1e+19, 1e+20, 1e+21], "seebeck_coefficient_microvolt_per_K": {"300 K": [-42, -43, -48, -60], "600 K": [-54, -54, -60, -83], "900 K": [-57, -57, -60, -81]}, "seebeck_coefficient_with_scattering_by_density_of_states_microvolt_per_K": {"300 K": [20, 21, 26, 13], "600 K": [2, 2, 4, 11], "900 K": [-12, -12, -11, -4]}, "seebeck_coefficient_by_axis_microvolt_per_K": {"a": {"300 K": [9, 8, 3, -36], "600 K": [-1, -2, -6, -52], "900 K": [-21, -21, -24, -57]}, "b": {"300 K": [-41, -42, -47, -54], "600 K": [-39, -40, -45, -69], "900 K": [-32, -32, -35, -57]}, "c": {"300 K": [-80, -80, -82, -75], "600 K": [-109, -110, -113, -112], "900 K": [-109, -109, -111, -117]}}, "conductivity_over_relaxation_time_1e18_per_ohm_m_s": {"300 K": [28, 28, 30, 48], "600 K": [34, 34, 35, 48], "900 K": [43, 43, 43, 52]}, "conductivity_over_relaxation_time_by_axis_1e18_per_ohm_m_s": {"a": {"300 K": [20, 20, 20, 23], "600 K": [25, 25, 25, 27], "900 K": [30, 30, 30, 33]}, "b": {"300 K": [35, 35, 37, 59], "600 K": [42, 43, 43, 57], "900 K": [52, 52, 53, 60]}, "c": {"300 K": [28, 29, 32, 61], "600 K": [35, 35, 37, 60], "900 K": [46, 46, 47, 63]}}, "undoped_seebeck_coefficient_microvolt_per_K": {"300 K": -42, "600 K": -54, "900 K": -57}, "undoped_seebeck_coefficient_with_scattering_by_density_of_states_microvolt_per_K": {"300 K": 20, "600 K": 2, "900 K": -12}, "undoped_seebeck_coefficient_by_axis_microvolt_per_K": {"a": {"300 K": 9, "600 K": -1, "900 K": -20}, "b": {"300 K": -41, "600 K": -39, "900 K": -32}, "c": {"300 K": -80, "600 K": -109, "900 K": -109}}, "undoped_conductivity_over_relaxation_time_1e18_per_ohm_m_s": {"300 K": 28, "600 K": 34, "900 K": 43}, "undoped_conductivity_over_relaxation_time_by_axis_1e18_per_ohm_m_s": {"a": {"300 K": 20, "600 K": 25, "900 K": 30}, "b": {"300 K": 35, "600 K": 42, "900 K": 52}, "c": {"300 K": 28, "600 K": 35, "900 K": 46}}, "undoped_carriers_of_each_sign_per_cm3": {"300 K": 2.6e+20, "600 K": 4.7e+20, "900 K": 8.5e+20}, "fermi_level_above_the_conduction_band_bottom_eV": {"300 K": [0.13, 0.13, 0.14, 0.2], "600 K": [0.11, 0.11, 0.12, 0.18], "900 K": [0.1, 0.1, 0.11, 0.16]}, "conductivity_mass_in_electron_masses": {"300 K": [0.47, 0.47, 0.51, 0.76], "600 K": [0.73, 0.73, 0.75, 0.89], "900 K": [1.0, 1.0, 1.0, 1.1]}, "seebeck_mass_in_electron_masses": {"300 K": [1.8, 1.8, 2.0, 3.1], "600 K": [2.5, 2.5, 2.6, 3.0], "900 K": [2.8, 2.8, 2.8, 2.9]}, "highest_power_factor_over_relaxation_time_1e10_W_per_m_K2_s": {"300 K": 17, "600 K": 33, "900 K": 34}, "doping_at_that_power_factor_per_cm3": {"300 K": 1e+21, "600 K": 1e+21, "900 K": 1e+21}, "seebeck_coefficient_at_that_power_factor_microvolt_per_K": {"300 K": -60, "600 K": -83, "900 K": -81}, "overlap_of_these_bands_eV": 0.34}, "structure": {"cell": {"a": 6.467, "b": 3.799, "c": 7.252}, "sites": [["Zr", "4c", 0.0152, 0.25, 0.187], ["Ni", "4c", 0.1396, 0.25, 0.5613], ["Si", "4c", 0.2747, 0.25, 0.8885]], "relaxed_in": "r²SCAN", "starting_structure": "a calculated one from the Materials Project"}, "ground_state": {"method": "r²SCAN", "program": "dft", "energy_above_hull_meV_per_atom": 0, "magnetic_order": "none"}, "notes_on_the_results": {"notes": ["The undoped crystal's own electrons and holes change the coefficient by 10 μV/K or more up to 10²¹ per cm³ at 300 K, up to 10²¹ at 600 K and up to 10²¹ at 900 K, and the second set's often at heavier doping and lower temperature too. Those values hang on the overlap, and on giving electrons and holes the same relaxation time. HSE06 gives these bands no gap.", "The bands have an overlap of 0.34 eV, against an overlap of 0.36 eV without spin–orbit coupling. A narrow gap or an overlap can change much with the method, and these results with it.", "Within 0.3 eV of their bottom, the conduction bands have minima at a point near k = (0.03, 0, 0.4) (2 valleys), at a point near k = (0.17, 0.38, 0.37) (4 valleys, 0.16 eV higher) and at a point near k = (0.18, 0.5, 0.5) (2 valleys, 0.20 eV higher). Here k is in the reciprocal axes of the conventional cell. Valleys with a barrier of under 15 meV between them count as one.", "If the real crystal has a gap, even HSE06 may leave it too narrow or closed, since the structure was relaxed without one, which can move the bonds that set it.", "The undoped values hang on the overlap, and the coefficient above all on the assumption that electrons and holes have the same relaxation time. At 300 and 600 K the two sets disagree even in its sign, so the bands alone don't settle it.", "The highest power factor is sought among the dopings of 10¹⁷ to 10²¹ per cm³ that give the coefficient the carriers' own sign, and leave the Fermi level within 0.5 eV of the overlap. At 300, 600 and 900 K it is still rising at one of those limits. At 300, 600 and 900 K its coefficient is under 100 μV/K in size, so the carriers' own conduction of heat would leave a poor thermoelectric.", "The remaining notes are on the crystal's structure and ground state.", "Learned potentials relaxed some other structures of this formula and put them higher, and DFT didn't calculate them, so one may still be lower."]}, "run_times": {"this_property": ["r²SCAN+SOC single point with band energies, 5 runs (12 atoms, 320 k-points): from 27 s (bands at 52 k-points) to 74 s (bands at 254 k-points) on 16 vCPUs (AMD EPYC), summing to 4.4 min.", "BoltzTraP2, band interpolation and Boltzmann transport (12 atoms, 14 bands, 800 irreducible k-points): 25 s on 4 vCPUs (Intel Xeon).", "BoltzTraP2, band interpolation and search for valleys (12 atoms, 14 bands, 800 irreducible k-points): 21 s on 4 vCPUs (Intel Xeon).", "Together these used 73 vCPU-minutes."]}}